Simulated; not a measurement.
{"material": "amorphous Ta₀.₈B₀.₂O₂.₃ on GaN", "family": "amorphous insulators on GaN and silicon carbide", "design": {"channel": "GaN", "host": "Ta", "guest": "B", "share": 0.2, "nitrogen": 0}, "what": "one cell of amorphous Ta₀.₈B₀.₂O₂.₃", "formula": "Ta24B6O69", "method": "Quenched from the melt with the learned potential PET-MAD, which also gave the vibrations, and relaxed with its cell in r²SCAN (our DFT code). The gap with vibrations is from one snapshot, so its difference from the gap at rest is noisy. A gap is at Γ. It passes over one filled level for every 20 anions, and up to as many empty ones that are spread over fewer than ten atoms. The optical permittivity is from r²SCAN in VASP.", "check_against_measurements": {"summary": "Barriers for holes were compared with 18 photoemission values from three groups, mostly of simple oxides on GaN. A change of insulator within one group's values was 0.63 eV off, against 1.03 eV for predicting no change, but among the metal oxides alone it was hardly better than predicting no change. Barriers for electrons failed the same check (1.6 eV off, no better than no change), and oxynitrides, the interface's own dipole and the other properties are unchecked.", "properties": {"barrier for holes": {"bar": "missed, with an error in a change of 0.63 eV, where 0.5 was allowed and predicting no change gives 1.03", "least_change_taken_as_resolved": "0.65 eV"}}, "failed": {"barrier for electrons": "an error in a change of 1.63 eV, against a bar of 0.50 and 1.60 for predicting no change"}}, "known_limit": "Against 12 measured cases on GaN and SiC, ten of this method's conduction edges were within about 0.8 eV, as often high as low. MgO's was about 3 eV too low, and that of an oxide of Al and Ti 1.5 eV too high. So a change in the barrier for electrons between insulators was no better than predicting none.", "caveats": ["By our own rule, a cell is partly crystallised if its cations' strongest Bragg peak is over half a perfect crystal's. Glassy ones have 0.15 to 0.4 of it, and some lie between.", "The hybrid's gaps of these glasses can miss those of real films by about 2 eV either way. Silica's is 9.9 eV against a measured 8.9 (Afanas'ev and Stesmans, 2000), and MgO's barriers on GaN are 2.3 eV for holes and 0.1 for electrons, against a measured 1.2 and 2.8 (Supardan and colleagues, 2019)."], "quench_ps": 13.8, "partly_crystallised": false, "density_g_cm3": 5.896, "optical_permittivity_zz": 3.502, "gap_ev": {"r2scan": 4.166, "hse06": 5.238, "dielectric_dependent_pbe0": 6.342, "dielectric_dependent_pbe0_with_vibrations": 5.985}, "cations": {"B": {"anions_around": 3.0, "median_bond_angstrom": 1.367}, "Ta": {"anions_around": 5.417, "median_bond_angstrom": 1.932}}, "largest_force_left_ev_angstrom": 0.038, "structure_from_learned_potential": {"lattice_angstrom": [[11.554, 0.0, 0.0], [0.0, 11.554, 0.0], [0.0, 0.0, 11.554]], "sites_fractional": [["B", 0.2614, 0.768, 0.2253], ["O", 0.7712, 0.0814, 0.2011], ["O", 0.6404, 0.392, 0.9652], ["O", 0.7761, 0.5534, 0.543], ["Ta", 0.5762, 0.1078, 0.672], ["Ta", 0.9106, 0.1437, 0.2687], ["Ta", 0.9269, 0.8051, 0.1127], ["Ta", 0.6514, 0.3823, 0.7977], ["O", 0.8659, 0.6947, 0.9929], ["O", 0.2179, 0.1449, 0.6231], ["O", 0.2298, 0.7437, 0.3357], ["Ta", 0.4404, 0.2042, 0.1981], ["O", 0.7113, 0.5528, 0.2714], ["O", 0.2654, 0.8767, 0.1806], ["O", 0.2871, 0.3787, 0.7268], ["Ta", 0.7619, 0.4014, 0.2668], ["Ta", 0.5279, 0.9021, 0.8989], ["O", 0.1134, 0.2862, 0.965], ["B", 0.5839, 0.6449, 0.8527], ["O", 0.0709, 0.122, 0.2852], ["O", 0.5989, 0.7619, 0.8513], ["O", 0.3101, 0.2948, 0.9116], ["O", 0.2143, 0.974, 0.3801], ["O", 0.4171, 0.1094, 0.7293], ["O", 0.9533, 0.8865, 0.6263], ["B", 0.4359, 0.5142, 0.9359], ["O", 0.3515, 0.504, 0.017], ["O", 0.4949, 0.277, 0.0597], ["Ta", 0.2665, 0.8498, 0.4621], ["Ta", 0.5845, 0.8429, 0.4926], ["B", 0.2045, 0.2396, 0.9101], ["O", 0.9644, 0.9053, 0.9747], ["O", 0.8794, 0.4317, 0.1497], ["O", 0.5423, 0.0896, 0.2262], ["Ta", 0.1683, 0.0099, 0.2092], ["Ta", 0.0101, 0.7315, 0.6107], ["O", 0.5419, 0.9732, 0.5838], ["Ta", 0.2081, 0.5729, 0.0612], ["O", 0.8713, 0.2818, 0.3349], ["O", 0.8998, 0.4984, 0.3699], ["Ta", 0.9909, 0.6254, 0.9189], ["O", 0.4494, 0.3066, 0.3194], ["O", 0.947, 0.219, 0.1172], ["O", 0.4249, 0.8309, 0.4363], ["O", 0.4431, 0.4359, 0.8454], ["O", 0.0652, 0.3157, 0.7117], ["Ta", 0.8091, 0.647, 0.3763], ["O", 0.6633, 0.3277, 0.1586], ["O", 0.1956, 0.1358, 0.8551], ["O", 0.1383, 0.9412, 0.7998], ["O", 0.5911, 0.2389, 0.7845], ["O", 0.1334, 0.0475, 0.0515], ["Ta", 0.959, 0.4363, 0.5112], ["O", 0.0288, 0.907, 0.1975], ["O", 0.9556, 0.4661, 0.9333], ["Ta", 0.0542, 0.0225, 0.9108], ["Ta", 0.5152, 0.3527, 0.4724], ["O", 0.6094, 0.0077, 0.8205], ["O", 0.9193, 0.7214, 0.476], ["O", 0.7471, 0.0965, 0.6462], ["O", 0.985, 0.6981, 0.7744], ["O", 0.2897, 0.6783, 0.1532], ["O", 0.162, 0.5889, 0.9072], ["O", 0.2986, 0.1305, 0.1925], ["O", 0.0099, 0.5562, 0.6021], ["O", 0.5974, 0.4156, 0.6355], ["Ta", 0.2142, 0.3013, 0.6001], ["O", 0.7753, 0.8712, 0.1218], ["Ta", 0.9988, 0.3642, 0.0611], ["B", 0.6009, 0.3332, 0.0583], ["O", 0.158, 0.7553, 0.5581], ["Ta", 0.2792, 0.0243, 0.7358], ["O", 0.0642, 0.6856, 0.0685], ["Ta", 0.9291, 0.2368, 0.7174], ["O", 0.6611, 0.696, 0.4341], ["O", 0.2939, 0.9242, 0.6128], ["O", 0.3764, 0.9252, 0.8526], ["Ta", 0.622, 0.5809, 0.581], ["O", 0.1014, 0.3587, 0.4883], ["O", 0.9685, 0.1192, 0.6155], ["Ta", 0.6581, 0.9639, 0.1887], ["O", 0.6599, 0.3553, 0.394], ["O", 0.6371, 0.5714, 0.7747], ["O", 0.8787, 0.7203, 0.2505], ["O", 0.8037, 0.3381, 0.7888], ["O", 0.9478, 0.133, 0.8508], ["O", 0.5586, 0.7303, 0.616], ["O", 0.5104, 0.5217, 0.4764], ["B", 0.3454, 0.3658, 0.8266], ["O", 0.1234, 0.4515, 0.1317], ["O", 0.7403, 0.8915, 0.53], ["Ta", 0.8565, 0.0033, 0.559], ["O", 0.8687, 0.327, 0.5805], ["O", 0.509, 0.6062, 0.9372], ["O", 0.5479, 0.2099, 0.5477], ["O", 0.6256, 0.8926, 0.3258], ["O", 0.8806, 0.0435, 0.4046], ["O", 0.3468, 0.333, 0.5142], ["O", 0.5543, 0.9308, 0.0569]]}, "structure_after_r2scan": {"lattice_angstrom": [[11.359, 0.081, 0.022], [0.081, 11.739, 0.25], [0.022, 0.25, 11.648]], "sites_fractional": [["B", 0.268, 0.7603, 0.236], ["O", 0.7711, 0.0771, 0.1889], ["O", 0.6244, 0.3909, 0.9602], ["O", 0.7809, 0.5449, 0.5434], ["Ta", 0.5823, 0.1059, 0.6747], ["Ta", 0.9031, 0.1443, 0.2607], ["Ta", 0.931, 0.8017, 0.1111], ["Ta", 0.646, 0.3779, 0.7956], ["O", 0.8638, 0.6992, 0.9916], ["O", 0.2204, 0.1546, 0.6269], ["O", 0.2505, 0.7379, 0.3497], ["Ta", 0.4352, 0.1997, 0.2096], ["O", 0.7126, 0.5598, 0.2741], ["O", 0.2707, 0.8687, 0.188], ["O", 0.2655, 0.3926, 0.7267], ["Ta", 0.7614, 0.4089, 0.2632], ["Ta", 0.5349, 0.8964, 0.8994], ["O", 0.1103, 0.2864, 0.9594], ["B", 0.5858, 0.6473, 0.8411], ["O", 0.0635, 0.1109, 0.2769], ["O", 0.6074, 0.7612, 0.8428], ["O", 0.3095, 0.2982, 0.9041], ["O", 0.2004, 0.9604, 0.3827], ["O", 0.4221, 0.1067, 0.7289], ["O", 0.972, 0.8821, 0.6086], ["B", 0.4304, 0.5214, 0.9243], ["O", 0.352, 0.51, 0.0122], ["O", 0.4851, 0.2826, 0.074], ["Ta", 0.2701, 0.847, 0.4699], ["Ta", 0.5931, 0.8475, 0.4974], ["B", 0.2044, 0.2403, 0.9064], ["O", 0.9676, 0.906, 0.976], ["O", 0.8845, 0.438, 0.1491], ["O", 0.5424, 0.0856, 0.2245], ["Ta", 0.1684, 0.0003, 0.2106], ["Ta", 0.0167, 0.7237, 0.6094], ["O", 0.552, 0.9784, 0.5848], ["Ta", 0.2071, 0.5751, 0.0633], ["O", 0.8624, 0.2785, 0.3245], ["O", 0.9026, 0.4932, 0.3732], ["Ta", 0.9874, 0.6289, 0.9162], ["O", 0.4487, 0.2916, 0.3331], ["O", 0.9406, 0.226, 0.1123], ["O", 0.4315, 0.8485, 0.4411], ["O", 0.4299, 0.4492, 0.8335], ["O", 0.0501, 0.3094, 0.7048], ["Ta", 0.8157, 0.6433, 0.3762], ["O", 0.6587, 0.3465, 0.1566], ["O", 0.1992, 0.1372, 0.8572], ["O", 0.1411, 0.9458, 0.8033], ["O", 0.5903, 0.2361, 0.7847], ["O", 0.1344, 0.0442, 0.0538], ["Ta", 0.9484, 0.4391, 0.5238], ["O", 0.0319, 0.8972, 0.1961], ["O", 0.9496, 0.4728, 0.9293], ["Ta", 0.0569, 0.0248, 0.9129], ["Ta", 0.5161, 0.3559, 0.4758], ["O", 0.6157, 0.0054, 0.8224], ["O", 0.9279, 0.7141, 0.4738], ["O", 0.7594, 0.0977, 0.6517], ["O", 0.9764, 0.7029, 0.7713], ["O", 0.2812, 0.6692, 0.1659], ["O", 0.1607, 0.5987, 0.9086], ["O", 0.2948, 0.1224, 0.2015], ["O", 0.0098, 0.5517, 0.6143], ["O", 0.5962, 0.4164, 0.6352], ["Ta", 0.208, 0.31, 0.6019], ["O", 0.7776, 0.8675, 0.1262], ["Ta", 0.998, 0.3676, 0.0547], ["B", 0.5898, 0.3405, 0.0609], ["O", 0.1722, 0.7423, 0.568], ["Ta", 0.2798, 0.0273, 0.7336], ["O", 0.0626, 0.6831, 0.0676], ["Ta", 0.9172, 0.2236, 0.71], ["O", 0.6707, 0.7002, 0.4411], ["O", 0.291, 0.932, 0.6129], ["O", 0.3832, 0.9235, 0.8504], ["Ta", 0.6221, 0.5816, 0.5788], ["O", 0.0953, 0.3667, 0.489], ["O", 0.9784, 0.1108, 0.6154], ["Ta", 0.6579, 0.9604, 0.1873], ["O", 0.6586, 0.3642, 0.3924], ["O", 0.6373, 0.5715, 0.7671], ["O", 0.8881, 0.7132, 0.2498], ["O", 0.8007, 0.3336, 0.7884], ["O", 0.9428, 0.1292, 0.851], ["O", 0.5547, 0.7287, 0.6122], ["O", 0.512, 0.5254, 0.4757], ["B", 0.3332, 0.3777, 0.8213], ["O", 0.1267, 0.4461, 0.1246], ["O", 0.7485, 0.8893, 0.5451], ["Ta", 0.8664, 0.0023, 0.5574], ["O", 0.8581, 0.318, 0.5741], ["O", 0.5046, 0.611, 0.9226], ["O", 0.5561, 0.2155, 0.5532], ["O", 0.636, 0.8945, 0.331], ["O", 0.872, 0.0481, 0.4039], ["O", 0.3466, 0.3443, 0.5218], ["O", 0.5562, 0.924, 0.0572]]}, "run_times": ["r²SCAN and HSE06 on the channel's crystal in our DFT code (4 atoms): 11 s on 16 vCPUs (Intel Xeon).", "melt, quench and vibrations of the glass with PET-MAD, 6 runs (99 atoms): 1,955 to 2,280 s each on 4 vCPUs (AMD EPYC).", "r²SCAN relaxation of the glass in our DFT code, 6 runs (99 atoms): 195 to 463 s each on 16 vCPUs (AMD EPYC).", "levels of the glass in our DFT code, once with HSE06 and twice with dielectric-dependent PBE0, 6 runs (99 atoms): 195 to 840 s each on 16 vCPUs (AMD EPYC, Intel Xeon).", "melt and quench of the insulator on the channel with PET-MAD, 10 runs (276 atoms): 813 to 1,658 s each on 16 vCPUs (AMD EPYC, Intel Xeon).", "r²SCAN relaxation of the stack in our DFT code, 10 runs (366 atoms): 414 to 846 s each on 16 vCPUs (Intel Xeon)."]}